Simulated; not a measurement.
{"formula": "Er(SeO3)Cl", "space_group": "Pnma", "property": "refractive index and optical absorption", "method": {"name": "r²SCAN by independent particles, moved to HSE06's gap, without excitons, local fields, phonons or spin–orbit coupling", "program": "our DFT code"}, "notes": ["Local fields, which are strong in a molecule or a molecular ion, would lower the index most along its bonds, and can halve the birefringence. The 4f electrons of Er are held in the core, so every transition from or to them is missing, and the real crystal can absorb light below these onsets.", "The onsets share the error of HSE06's gap. In our tests on 19 crystals other than halides to which it gave over 6 eV, HSE06 missed the measured gap, mostly an edge of absorption, by 0.65 eV on average, and was usually too narrow.", "Coordinates of k are in the reciprocal axes of the conventional cell.", "The remaining notes are on the crystal's structure and ground state.", "Er is calculated as trivalent, with its 4f electrons held in the core, so their moment and levels are left out. Its PAW file is pslibrary's, regenerated with an added f projector that was set by agreement with VASP.", "The gap in r²SCAN is usually too narrow, but the 4f levels that are left out, above all Pr's and Tb's, can really lie inside a wide gap, and make the real one narrower still."], "values": {"refractive_index_at_long_wavelengths": 1.79, "electronic_permittivity": 3.21, "refractive_index_at_589_nm": 1.82, "refractive_index_at_589_nm_by_polarisation": {"along a": 1.77, "along b": 1.81, "along c": 1.87}, "birefringence_at_long_wavelengths": 0.093, "birefringence_at_589_nm": 0.1, "abbe_number": 42, "onset_of_direct_absorption_at_1_per_μm_eV": 6.1, "onset_above_band_gap_eV": 0.08, "onset_of_direct_absorption_at_10_per_μm_eV": 6.14, "direct_absorption_at_589_nm_per_μm": 0, "efficiency_of_an_ideal_solar_cell_0.5_μm_thick_by_direct_absorption_percent": 0.0}, "structure": {"cell": {"a": 7.248, "b": 6.869, "c": 8.715}, "sites": [["Er", "4c", 0.1014, 0.25, 0.0386], ["Se", "4c", 0.2107, 0.25, 0.6331], ["Cl", "4c", 0.4332, 0.25, 0.1856], ["O", "4c", 0.2501, 0.25, 0.8222], ["O", "8d", 0.1397, 0.572, 0.0693]], "relaxed_in": "r²SCAN", "starting_structure": "a measured one from the Crystallography Open Database"}, "ground_state": {"method": "r²SCAN", "program": "our DFT code", "energy_above_hull_meV_per_atom": 0, "magnetic_order_without_4f_moments": "none"}, "notes_on_the_results": {"notes": ["Every transition is moved up by 1.04 eV, which makes the least direct gap 6.10 eV, as in HSE06. The band gap in HSE06 is 6.02 eV, and without phonons nothing is absorbed between the two.", "The transition across r²SCAN's least direct gap, at a point near k = (0.42, 0.29, 0.04), is weak: its Kane energy 2|p|²/m is 0.60 eV, as a mean over polarisations (0.06 along a, 1.7 along b and 0.02 along c). That is summed over the 2 transitions within about 0.03 eV of the lowest. The first transition at that point whose mean Kane energy is 1 eV or more lies 1.09 eV higher. But absorption is strong just above that gap, so the transition across the least direct gap doesn't describe the edge.", "Some polarisation reaches 1 per μm at 6.10 eV, and at 6.23 eV all of them do, a spread of 0.13 eV. By axis, it is first reached at 6.12 eV along a, 6.10 eV along b and 6.23 eV along c.", "Up to 13 eV, the mean ε₂, smoothed, has 5 peaks, of which the lowest in energy and the most prominent are 3.6 at 7.3 eV, 3.4 at 8.0 eV, 4.5 at 9.0 eV and 4.2 at 12.4 eV."], "on_the_method": {"known_error": "We have no test with 4f electrons held in the core, and in our tests on 54 other crystals with direct gaps over 1.2 eV, it missed the refractive index measured below the gap by 3% on average."}}, "run_times": {"this_property": ["Our DFT code, HSE06 single point with band energies (24 atoms, 3×3×3 k-mesh, bands at 9 k-points): 6.0 min on 16 vCPUs (AMD EPYC).", "Our DFT code, r²SCAN single point with independent-particle optics, 2 runs (24 atoms, 48 k-points): 52 s (1 k-point for the optics, 72 empty bands) and 13 min (106 empty bands) on 4 vCPUs (AMD EPYC).", "Together these used 2.6 vCPU-hours."]}}